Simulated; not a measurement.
{"formula": "YbCu3Fe4O12", "space_group": "Im-3", "property": "band gap", "method": {"name": "HSE06, without phonons or spin–orbit coupling", "program": "dft", "known_error": "In our tests on 44 magnetic insulators of 3d metals, HSE06 missed the measured gap, mostly an edge of absorption, by 0.7 eV on average, and was usually too wide."}, "notes": ["Whether the gap is direct is judged in the zone of the magnetic cell, which is twice as large as the crystal's primitive cell and folds its bands.", "HSE06 can hold up moments and open a false gap in a compound that is really a metal, as many with one d electron or a mixed valence are.", "HSE06 with spin–orbit coupling isn't set up here for magnets.", "Spin–orbit coupling, which is left out, splits a partly filled f shell, and may change this gap markedly.", "The remaining notes are on the crystal's structure and ground state.", "The measured crystal that matches it was made under high pressure, and may be only metastable at normal pressure.", "r²SCAN binds trivalent Yb too weakly, by about 0.6 eV for each Yb atom beyond its usual error, and divalent YbCl₂ by 0.4, in our tests against measurement. It also puts Yb's filled 4f levels too high, which narrows the gap of a compound of divalent Yb or closes it. r²SCAN binds monovalent Cu in oxides too weakly against divalent Cu and the metal, by about 0.1 eV for each Cu atom in our test against measurement. So it makes Cu₂O unstable against CuO and Cu, though the real one is stable.", "The ground state's band edges weren't searched for again with spin–orbit coupling, so its gap with that may be too wide. The ground state's two gaps alone don't show whether spin–orbit coupling has inverted the bands.", "r²SCAN+U can choose the wrong magnetic order, or give one to a crystal that really has none."], "caution": "Some of these results are doubtful; see the notes after them.", "values": {"band_gap_eV": 2.04, "gap_type": "direct", "least_direct_gap_eV": 2.04, "band_gap_with_spin_orbit_eV": null, "sizes_of_the_largest_moments_within_atomic_spheres_μB": {"Fe": 3.97, "Yb": 0.99}}, "structure": {"cell": {"a": 7.356}, "sites": [["Yb", "2a", 0, 0, 0], ["Cu", "6b", 0, 0.5, 0.5], ["Fe", "8c", 0.25, 0.25, 0.25], ["O", "24g", 0, 0.1647, 0.3084]], "relaxed_in": "r²SCAN+U (U = 2.5 eV on Fe)", "starting_structure": "a measured one from the Crystallography Open Database"}, "ground_state": {"method": "r²SCAN+U", "program": "dft", "energy_above_hull_meV_per_atom": 35, "band_gap_eV": 0.0, "band_gap_with_spin_orbit_eV": 0.07, "magnetic_order": "antiferromagnetic", "kind_of_order_is_decided_in_this_method": false}, "notes_on_the_results": {"notes": ["The moments change markedly in HSE06: one on Yb is 0.99 μB and has turned over, against 0.83 μB in r²SCAN+U.", "HSE06's run for the gap ends with other moments than the ground state's: the net moment per formula unit goes from 0.00 to 1.00 μB.", "The structure was relaxed as a metal's, since r²SCAN+U leaves it no gap.", "The remaining notes are on the crystal's structure and ground state.", "The magnetic order is undecided, since the lowest states are too close to rank with confidence.", "A distortion to a lower symmetry shifts atoms by up to 0.02 Å, which is averaged out in the structure that is given.", "The ground state's Fermi level lies about 0.1 eV below a gap of about 0.8 eV, with 2 holes between them for every 40 atoms.", "The crystal comes out as a metal with its U, which suits insulators: a U favours moments, and an order of charges or orbitals that would open a gap can be missed."]}, "run_times": {"this_property": ["HSE06 single point with band energies, with its SCF unconverged, 2 runs (40 atoms, 54 k-points, bands at 2 k-points, spin-polarised): 3.5 to 6.2 min each on 32 vCPUs (AMD EPYC).", "PBEsol+U single point, 2 runs (40 atoms, 2×2×2 k-mesh, spin-polarised): 70 to 90 s each on 4 vCPUs (AMD EPYC).", "PBEsol+U single point (40 atoms, 2×2×2 k-mesh, spin-polarised): 68 s on 16 vCPUs (AMD EPYC).", "PBEsol+U search for the lowest filling of the orbitals (40 atoms, 2×2×2 k-mesh, spin-polarised, light settings): 58 s on 4 vCPUs (AMD EPYC).", "HSE06 single point with band energies, 2 runs (40 atoms, 54 k-points, spin-polarised): 38 min (bands at 2 k-points) and 41 min (bands at 7 k-points) on 32 vCPUs (AMD EPYC).", "Together these used 48 vCPU-hours."]}}